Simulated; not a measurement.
{"formula": "Sr2Pt6GaGe", "space_group": "C2/m", "property": "Bader charges", "method": {"name": "r²SCAN, with Bader's analysis of the density", "program": "our DFT code", "known_error": "In our tests on over 100 crystals, our DFT code's and VASP's mean charges of an element differed by 0.01 e in the median, and by about 0.3 e at most, in perchlorates, where our DFT code's match a calculation with all the electrons."}, "notes": ["Sites are numbered by element in the order of the structure's list, and are given only where an element's atoms differ by 0.05 e or more.", "A Bader charge is not an oxidation state: in a salt it's usually smaller, and in an alloy it also counts how the atoms share the space.", "Our own script averages the atoms' charges, and gives any maximum of the density on a bond between two like atoms of a non-metal or metalloid to those atoms.", "Electrons between the atoms, as in an electride, count as an atom's unless the density has a maximum there.", "The values leave out spin–orbit coupling."], "values": {"mean_charges_e": {"Sr": 1.48, "Pt": -0.69, "Ga": 0.64, "Ge": 0.55}, "charges_of_unlike_sites_e": {"Pt1": -0.61, "Pt2": -0.74}, "mean_basin_volumes_Å3": {"Sr": 18.7, "Pt": 24.0, "Ga": 13.7, "Ge": 14.6}}, "structure": {"cell": {"a": 12.215, "b": 5.551, "c": 8.312, "beta": 131.96}, "sites": [["Sr", "4i", 0.255, 0, 0.8037], ["Pt", "4i", 0.2487, 0, 0.3803], ["Pt", "8j", 0.0201, 0.2465, 0.2756], ["Ga", "2a", 0, 0, 0], ["Ge", "2d", 0, 0.5, 0.5]], "relaxed_in": "r²SCAN", "starting_structure": "a calculated one from the Alexandria database"}, "ground_state": {"method": "r²SCAN", "program": "our DFT code", "energy_above_hull_meV_per_atom": 92, "magnetic_order": "none"}, "run_times": {"this_property": ["Our DFT code, r²SCAN single point with Bader charges (10 atoms, 486 k-points): 17 s on 16 vCPUs (AMD EPYC)."]}}